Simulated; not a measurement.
{"formula": "Tl2GeI2Cl2", "space_group": "I4/mmm", "property": "spin–orbit splittings at the band edges", "method": {"name": "r²SCAN with spin–orbit coupling", "program": "dft", "known_error": "In our tests on 11 semiconductors with no atom heavier than tellurium, r²SCAN's split-off energies were typically 5% under the measured ones (in Carrier and Wei, arXiv:cond-mat/0403409), while its gaps are usually too narrow, and its spin splittings have had only one test against measurement (Sakano et al., arXiv:1205.3005)."}, "notes": ["The bands, and so the gap, were made self-consistent with spin–orbit coupling, with no atom moved.", "The crystal has an inversion, which with time reversal keeps every level twofold, so no band's spins are split.", "Coordinates of k are in the reciprocal axes of the conventional cell.", "The remaining notes are on the crystal's structure and ground state.", "Without spin–orbit coupling, the gap in r²SCAN+rVV10 of a halide of Tl or Pb is typically about 10% too narrow."], "values": {"r²SCAN_gap_without_the_coupling_eV": 1.53, "r²SCAN_gap_with_the_coupling_eV": 1.47, "valence_top_at": "zone-boundary point k = (0.5, 0.5, 0)", "conduction_bottom_at": "zone-boundary point k = (0.5, 0.5, 0)", "valence_spin_splitting_meV": 0, "valence_spin_splitting_coefficient_α_eV_Å": 0, "conduction_spin_splitting_meV": 0, "conduction_spin_splitting_coefficient_α_eV_Å": 0}, "structure": {"cell": {"a": 5.139, "c": 17.47}, "sites": [["Tl", "4e", 0, 0, 0.3678], ["Ge", "2a", 0, 0, 0], ["I", "4e", 0, 0, 0.1713], ["Cl", "4c", 0, 0.5, 0]], "relaxed_in": "r²SCAN+rVV10", "starting_structure": "a calculated one from the Open Quantum Materials Database"}, "ground_state": {"method": "r²SCAN+rVV10", "program": "dft", "energy_above_hull_meV_per_atom": 17, "magnetic_order": "none"}, "notes_on_the_results": {"notes": ["Without the coupling, neither edge is a threefold level that lies clear of the other bands, so no split-off energy is given."]}, "run_times": {"this_property": ["r²SCAN single point, 2 runs (7 atoms): 6 s (75 k-points) and 8 s (200 k-points) on 4 vCPUs (Intel Xeon).", "r²SCAN single point with band energies, 2 runs (7 atoms, 75 k-points): 10 s (bands at 50 k-points) and 13 s (bands at 15 k-points) on 4 vCPUs (Intel Xeon).", "r²SCAN+SOC single point with band energies (7 atoms, 75 k-points, with a search for the band edges over many further k-points): 15 s on 16 vCPUs (Intel Xeon).", "Together these used 6.5 vCPU-minutes."]}}